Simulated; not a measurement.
{"film": "densified amorphous SiO₂", "guest": "Ni", "charge": "+1", "method": "Plane-wave PAW DFT in our DFT code, at Γ, in fixed periodic cells with one added atom of the guest. Many starts were proposed by a learned potential, and r²SCAN found every structure here, with a cutoff of 330 eV, coarse grids and a held total spin. Energies are single points at those structures, with a free spin and the program's search for lower electronic states, in r²SCAN, r²SCAN+rVV10 and PBEsol at 570 eV, and in HSE06 and DD-PBE0 at 510 eV. (The cutoffs are smooth, and the program's warnings quote their upper ends, 10% higher.) Another method may prefer another site, spin or path than r²SCAN's. DD-PBE0 is PBE0 with 1/ε∞ of exact exchange, here 0.43. A full shell with a wide gap was tested for a magnetic state only in r²SCAN. There is no spin–orbit coupling, and no thermal or zero-point term. A cell's highest filled and lowest empty Kohn–Sham levels are given where they lie at the guest, shifted for its images, which can put them outside the gap.", "cells": "The film is modelled by 5 periodic cells, with no surface, which were chosen from 12 for a low energy and a wide gap. Each was built from chosen groups, with no dangling bond, by Wooten, Winer and Weaire's bond switching on our own rough springs, at a chosen 2.7 g/cm³, so its chemistry is assumed, and a deposited film has more defects. The learned potential PET-MAD-S 1.6 then relaxed each, with or without a brief anneal, and kept whichever of 40 or more local disturbances lowered it, and r²SCAN+rVV10 relaxed it to zero stress. This record uses 2 of them.", "check_against_measurements": "This film and charge haven't been checked. In the method's main check, which it missed, singly charged ions' barriers in SiO₂ and As₂Se₃ were about a quarter too low. Six looser comparisons were from 56% too low to 31% too high, and four disputed or doubtful measurements were missed by factors of 2 to 9.", "known_errors": "Cells' barriers scatter by a median 21% of their mean. A missed chain leaves a barrier too high, and a missed site too low. Searched twice as hard from another seed, 11 barriers under 2.8 eV moved by a mean of 7% (37% at worst). Higher ones are usually too high: 11 moved by a mean of 12% (39% at worst), mostly downwards. The RPA, at r²SCAN's structures, differed from 113 full shells' barriers by a mean of 4%, and VASP's r²SCAN from 14 barriers by 1%. In cells four times as large, 9 barriers at charge +1 moved by a mean of 1.4%, and 3 other saddles weren't found again. Real films have rarer and deeper traps, and other defects, than a few small cells do.", "film_alone": {"atoms_in_a_cell": {"Si": 40, "O": 80}, "density_g_per_cm3": 2.57, "r²SCAN_permittivity_at_Γ_as_a_median_of_three_cells": {"static": 4.32, "optical": 2.33}, "gap_at_Γ_eV": {"r²SCAN": 6.37, "r²SCAN+rVV10": 6.26, "PBEsol": 5.62, "HSE06": 7.54, "DD-PBE0": 10.23}}, "definitions": "A cell's barrier is the highest top on the lowest chain of hops found that takes the guest from its lowest site to a site at least 10 Å away, and counts from the lowest site. The search, in r²SCAN, pulled the guest from the low sites in many directions, ran elastic bands between some of them, converged the saddles that mattered, and relaxed to both sides of each. The other methods were run only at the first site and r²SCAN's one or two highest tops, so they can miss their own highest. It's that atom's own barrier, with no field and no other defect. The charge is the whole cell's, and the barrier has no correction for its images. The film's strain energy is that of its atoms as they stand, with the guest taken away, over the untouched film. Its lasting change compares the last site with the first, each emptied and relaxed. Two of the film's atoms count as bonded up to 0.33 Å over their covalent radii's sum, unless both are Si, Ge, B or P and they share two or more N, O or C neighbours. A bond is listed as broken or made only if their distance also changes by over 0.5 Å, and a metal's contacts with metals, Si or Ge aren't listed.", "this_charge's_mean_energy_over_the_stablest_at_mid-gap_eV": {"r²SCAN": 0.0, "HSE06": 0.0}, "mean_barrier_eV": {"r²SCAN": 0.75, "r²SCAN+rVV10": 0.76, "PBEsol": 0.81, "HSE06": 0.62, "DD-PBE0": 0.6}, "methods_spread_percent_of_r²SCAN's": 28, "methods_agree_on_the_cells'_order": false, "rates": {"about": "log₁₀ of the rate a second of such a move, from each method's mean barrier, with an assumed prefactor of 10¹³ a second, no field, and the film and the charge unchanged. An error of 0.2 eV is 1.5 powers of ten at 400 °C.", "100 °C": {"r²SCAN": 2.9, "r²SCAN+rVV10": 2.7, "PBEsol": 2.1, "HSE06": 4.6, "DD-PBE0": 4.9, "r²SCAN's_slowest_and_fastest_cells": [2.8, 2.9]}, "400 °C": {"r²SCAN": 7.4, "r²SCAN+rVV10": 7.3, "PBEsol": 6.9, "HSE06": 8.4, "DD-PBE0": 8.5, "r²SCAN's_slowest_and_fastest_cells": [7.4, 7.4]}}, "by_cell": {"cell 1": {"search": "187 pulls and 14 bands met 70 sites and 24 converged saddles, in 4,872 force calls, of which the last 3,718 gained little or nothing.", "barrier_eV": {"r²SCAN": 0.75, "r²SCAN+rVV10": 0.77, "PBEsol": 0.92, "HSE06": 0.56, "DD-PBE0": 0.56}, "r²SCAN": {"lowest_site": {"film's_bonds_changed": "none", "neighbours_Å": "O 2.00, O 2.05, O 2.06, O 2.17", "guest's_Bader_charge_e": 0.75, "cell's_moment_μB": 1.0, "guest's_Hirshfeld_moment_μB": 0.93, "highest_filled_level": {"over_the_film's_valence_edge_eV": 2.57, "share_on_the_guest": 0.91}, "lowest_empty_level": {"over_the_film's_valence_edge_eV": 4.87, "share_on_the_guest": 0.83}, "film's_strain_energy_eV": 0.57, "atoms_within_3.6_Å_of_the_guest_xyz": "O -1.40 -0.70 -1.25; O 0.76 1.12 1.54; O 1.64 0.16 -1.24; O -1.27 -0.40 1.72; Si -0.79 1.15 2.13; O 0.74 -2.11 -1.87; Si 2.15 -1.42 -1.41; O -1.61 2.19 1.24; Si -0.70 -1.62 -2.44; Si 2.01 0.33 2.26; Si 1.90 1.71 -1.73; O 1.32 -1.06 2.73; O -1.01 -2.96 0.78; Si -1.61 -2.01 1.96; Si -3.02 -0.39 -1.16; O 2.13 2.58 -0.39; O 2.73 -2.02 -0.04; O -3.33 0.87 -0.21; O 3.29 0.18 1.30; O 0.68 2.24 -2.67"}, "highest_top": {"distance_from_the_lowest_site_Å": 5.1, "film's_bonds_changed_since_then": "none", "neighbours_Å": "O 2.10, O 2.13, O 2.50", "guest's_Bader_charge_e": 0.79, "cell's_moment_μB": 1.0, "guest's_Hirshfeld_moment_μB": 0.97, "highest_filled_level": {"over_the_film's_valence_edge_eV": 2.66, "share_on_the_guest": 0.94}, "lowest_empty_level": {"over_the_film's_valence_edge_eV": 4.19, "share_on_the_guest": 0.9}, "film's_strain_energy_eV": 0.68, "atoms_within_3.6_Å_of_the_guest_xyz": "O 0.18 -1.22 -1.70; O 1.70 0.56 -1.15; O -1.18 2.03 0.86; Si 1.04 -0.09 -2.56; O 0.05 0.73 2.68; O -1.14 -2.29 1.20; O -2.24 -1.87 -1.09; Si 3.11 0.23 -0.32; Si -0.23 2.27 2.19; O 2.98 -0.04 1.28; Si -1.12 -2.08 -2.24; Si -2.11 2.61 -0.39; O 1.76 -2.87 0.21; O 0.19 1.12 -3.21; Si -2.58 -2.17 0.46; O -3.05 1.41 -0.87; O 1.08 3.01 1.64"}, "hops": [{"top_eV": 0.68, "neighbours_at_the_top_Å": "O 2.03, O 2.12, O 2.42, O 2.43, Si 2.67", "next_site_eV": 0.11, "neighbours_there_Å": "O 2.08, O 2.14, O 2.27", "guest_moves_Å": 3.2, "film's_largest_move_Å": 0.3, "lesser_sites_passed": 2}, {"top_eV": 0.75, "neighbours_at_the_top_Å": "O 2.10, O 2.13, O 2.50", "next_site_eV": 0.42, "neighbours_there_Å": "O 1.96, O 1.99, O 2.16", "guest_moves_Å": 3.6, "film's_largest_move_Å": 0.3, "lesser_sites_passed": 4}, {"top_eV": 0.5, "neighbours_at_the_top_Å": "O 1.98, O 2.05, O 2.39", "next_site_eV": 0.28, "neighbours_there_Å": "O 2.12, O 2.15, O 2.24, O 2.29", "guest_moves_Å": 1.3, "film's_largest_move_Å": 0.5}, {"top_eV": 0.49, "neighbours_at_the_top_Å": "O 2.03, O 2.04, O 2.47, O 2.48", "next_site_eV": 0.31, "neighbours_there_Å": "O 2.01, O 2.05, O 2.08", "guest_moves_Å": 1.6, "film's_largest_move_Å": 0.3, "lesser_sites_passed": 1}, {"top_eV": 0.64, "neighbours_at_the_top_Å": "O 2.01, O 2.09, O 2.31", "next_site_eV": 0.17, "neighbours_there_Å": "O 1.98, O 2.04, O 2.14", "guest_moves_Å": 1.5, "film's_largest_move_Å": 0.3}, {"top_eV": 0.44, "neighbours_at_the_top_Å": "O 2.05, O 2.06", "next_site_eV": 0.26, "neighbours_there_Å": "O 2.12, O 2.12, O 2.13, O 2.46", "guest_moves_Å": 1.6, "film's_largest_move_Å": 0.2}], "film's_bonds_changed_at_the_end": "none", "lasting_change_in_the_film_eV": 0.0}}, "cell 2": {"search": "388 pulls and 32 bands met 87 sites and 23 converged saddles, in 8,036 force calls, of which the last 3,849 gained little or nothing.", "barrier_eV": {"r²SCAN": 0.75, "r²SCAN+rVV10": 0.76, "PBEsol": 0.69, "HSE06": 0.69, "DD-PBE0": 0.65}, "r²SCAN": {"lowest_site": {"film's_bonds_changed": "none", "neighbours_Å": "O 2.05, O 2.06, O 2.08, O 2.36", "guest's_Bader_charge_e": 0.77, "cell's_moment_μB": 1.0, "guest's_Hirshfeld_moment_μB": 0.95, "highest_filled_level": {"over_the_film's_valence_edge_eV": 2.74, "share_on_the_guest": 0.91}, "lowest_empty_level": {"over_the_film's_valence_edge_eV": 4.74, "share_on_the_guest": 0.83}, "film's_strain_energy_eV": 0.63, "atoms_within_3.6_Å_of_the_guest_xyz": "O 1.10 0.87 1.49; O -1.03 -0.25 -1.77; O 1.20 0.62 -1.58; O -0.47 -1.67 1.60; Si 0.19 0.18 -2.81; O 2.12 -1.47 1.18; Si 0.87 -2.52 1.18; Si 0.28 2.31 1.77; Si 2.41 -0.07 1.95; O -1.30 2.03 2.00; O 0.46 -3.14 -0.20; Si -2.17 -1.41 -2.02; O -2.99 0.17 1.41; Si 2.80 1.01 -1.55; O 0.78 3.24 0.53; O -3.08 1.59 -0.82; Si -2.24 0.87 2.67"}, "highest_top": {"distance_from_the_lowest_site_Å": 1.8, "film's_bonds_changed_since_then": "none", "neighbours_Å": "O 1.92, O 2.09, O 2.27, O 2.38", "guest's_Bader_charge_e": 0.75, "cell's_moment_μB": 1.0, "guest's_Hirshfeld_moment_μB": 0.93, "highest_filled_level": {"over_the_film's_valence_edge_eV": 2.81, "share_on_the_guest": 0.93}, "lowest_empty_level": {"over_the_film's_valence_edge_eV": 4.37, "share_on_the_guest": 0.86}, "film's_strain_energy_eV": 0.64, "atoms_within_3.6_Å_of_the_guest_xyz": "O 1.01 -0.75 1.44; O -1.43 1.13 1.03; O -1.84 0.04 -1.33; O 0.38 0.80 -2.21; Si -0.71 -0.37 -2.50; O 1.78 -1.88 -0.55; Si -2.24 1.36 -0.41; O -0.15 -1.88 -2.22; Si 2.37 -1.48 0.87; Si -0.71 1.87 2.34; Si 0.42 -0.76 2.97; O -1.12 -2.91 0.82; O 0.21 0.81 3.16; O -1.59 2.65 -1.13; Si 0.98 -2.85 -1.57; O 0.21 3.01 1.66; O 2.66 1.99 1.29; O -0.96 -1.59 3.06"}, "hops": [{"top_eV": 0.75, "neighbours_at_the_top_Å": "O 1.92, O 2.09, O 2.27, O 2.38", "next_site_eV": 0.27, "neighbours_there_Å": "O 2.00, O 2.10, O 2.11, O 2.21", "guest_moves_Å": 3.0, "film's_largest_move_Å": 0.4, "lesser_sites_passed": 1}, {"top_eV": 0.46, "neighbours_at_the_top_Å": "O 1.91, O 1.96, O 2.34, O 2.49", "next_site_eV": 0.28, "neighbours_there_Å": "O 1.90, O 1.95, O 2.15", "guest_moves_Å": 1.3, "film's_largest_move_Å": 0.3}, {"top_eV": 0.68, "neighbours_at_the_top_Å": "O 1.93, O 2.00, O 2.07", "next_site_eV": 0.04, "neighbours_there_Å": "O 2.01, O 2.01, O 2.09", "guest_moves_Å": 4.6, "film's_largest_move_Å": 0.3, "lesser_sites_passed": 4}, {"top_eV": 0.62, "neighbours_at_the_top_Å": "O 2.11, O 2.19, O 2.26, O 2.28", "next_site_eV": 0.39, "neighbours_there_Å": "O 2.02, O 2.08, O 2.10, O 2.15", "guest_moves_Å": 1.9, "film's_largest_move_Å": 0.4}, {"top_eV": 0.66, "neighbours_at_the_top_Å": "O 2.01, O 2.03, O 2.07, O 2.19", "next_site_eV": 0.17, "neighbours_there_Å": "O 1.93, O 2.04, O 2.06", "guest_moves_Å": 2.7, "film's_largest_move_Å": 0.3, "lesser_sites_passed": 2}, {"top_eV": 0.37, "top_is": "the highest point of a pull or a band, as no saddle converged", "neighbours_at_the_top_Å": "O 2.12, O 2.15, O 2.25", "next_site_eV": 0.21, "neighbours_there_Å": "O 2.06, O 2.08, O 2.10", "guest_moves_Å": 1.4, "film's_largest_move_Å": 0.2}], "film's_bonds_changed_at_the_end": "none", "lasting_change_in_the_film_eV": 0.0}}}, "run_times": ["further relaxations at one charge, in r²SCAN at the searches' cutoff, in our DFT code, 2 runs (121 atoms): 98 to 107 s each on one H100.", "a stretch of the search for hops, in r²SCAN at the searches' cutoff, in our DFT code, 2 runs (121 atoms): 1,477 to 2,696 s each on one H100.", "single points in r²SCAN, with the search for lower states, in our DFT code, 6 runs (120 to 121 atoms): 117 to 771 s each on 8 vCPUs (AMD EPYC 9755, Intel Xeon 6975P-C).", "single points in r²SCAN, then r²SCAN+rVV10, then PBEsol, with the search for lower states, in our DFT code, 6 runs (121 atoms): 206 to 546 s each on 8 vCPUs (AMD EPYC 9755, Intel Xeon 6975P-C, Intel Xeon Platinum 8259CL, Intel Xeon Platinum 8375C).", "single points in HSE06, then DD-PBE0, with the search for lower states, in our DFT code, 6 runs (121 atoms): 27 to 41 s each on one H100.", "relaxations of the film with the guest taken out, in r²SCAN at the searches' cutoff, in our DFT code, 2 runs (120 atoms): 125 to 146 s each on 4 vCPUs (AMD EPYC 9755)."]}